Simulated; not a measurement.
{"reaction": "AlH2(NEtMe) → AlH(NEtMe) + H", "what": "Loss of H from (ethylmethylamido)dihydridoaluminium as a radical, in the gas", "ligands": {"NEtMe": "ethylmethylamido"}, "about": "Each species is calculated as one uncharged molecule in vacuum, in its lowest form found, whatever its form in a real solid, liquid or vapour. Molecules are chosen to fill series, and some have never been made.", "series": ["Loss of H from MH2(NEtMe) as a radical, in the gas", "Loss of X from Al(NEtMe)X2 as a radical, in the gas", "Loss of H from AlH2Z as a radical, in the gas"], "method": {"program": "The DFT code, in Gaussian basis sets, with all electrons and scalar relativity (X2C).", "structures": "Shapes, conformers and spins were searched with the learned potential OrbMol-v2. The lowest few of each spin were then relaxed in PBE0-D3(BJ), which also gave the harmonic vibrations. That used x2c-TZVPPall on C and H, and the energies' basis on other atoms.", "energies": "Single points on those structures, each with a search for lower electronic states, in x2c-TZVPPall (quadruple zeta from K on) with added diffuse functions, and with no counterpoise correction. Open shells are unrestricted, and so is a singlet where that lowers it. Each species has the spin that is lowest in ωB97M-V, which is the main method. ωB97M(2) is a double hybrid.", "CCSD(T)": "On restricted Hartree–Fock orbitals, in x2c-TZVPPall, plus MP2's change on going to x2c-QZVPPall with added diffuse functions. Hf to Hg instead have cc-pwCVTZ-PP and cc-pwCVQZ-PP, with core potentials. The valence is correlated, with any shells just under it, and the rest is frozen. It isn't extrapolated to a complete basis.", "thermal_terms": "An ideal gas at 1 bar, of rigid rotors with PBE0-D3(BJ)'s unscaled harmonic vibrations. The entropy of modes under about 100 cm⁻¹ is damped by Grimme's formula. Only one conformer counts, so entropies and free energies of floppy molecules are rough. All the methods share these terms, and the spin–orbit shift.", "charges_and_bond_orders": "Intrinsic charges and spin populations come from the DFT code's own form of intrinsic atomic orbitals, and bond orders are Wiberg–Mayer indices in similar orbitals.", "spin_orbit_coupling": "Only degenerate radicals' first-order lowering is counted, from their PBE0 orbitals, or for a free atom from the DFT code's built-in PBE atom."}, "check_against_measurements": "This reaction counts as unchecked, as the check had too few cases like it. On 36 measured main-group bond enthalpies (nearly all to H, halogens or alkyls, and none of them to Ga or In), ωB97M-V is off by a mean of 10 kJ/mol (3.1%), and passes the marks that were set beforehand.", "check_of_the_search": "Of 139 random reactions that were searched again, with 2.5 times the effort and other random starts, 0 of 263 species and 2 of 32 saddles came out over 4 kJ/mol lower. The largest fall in a barrier was 41 kJ/mol (13%). The reaction enthalpies moved by a mean of 0.1 kJ/mol (0.04%). That leaves out 1 whose repeat hadn't ended.", "products_less_reactants": {"enthalpy_at_298_K_kJ_per_mol": {"ωB97M-V": 367.3, "PBE0-D3(BJ)": 336.4, "r²SCAN-D4": 339.2, "ωB97M(2)": 361.4, "CCSD(T)": 360.4}, "agreement": "The 5 values agree on its sign. They span 31 kJ/mol, or 8% of ωB97M-V's.", "its_parts_kJ_per_mol": {"ωB97M-V electronic energy": 382.8, "spin–orbit shift": 0.0, "PBE0-D3(BJ) zero-point energy": -20.6, "heating to 298 K": 5.2}, "PBE0-D3(BJ)_entropy_at_298_K_J_per_mol_K": 108, "ωB97M-V_Gibbs_energy_at_1_bar_kJ_per_mol": {"298 K": 335, "500 K": 312, "700 K": 289}, "D3(BJ)_dispersion's_part_of_PBE0's_value_kJ_per_mol": 0.2}, "the_broken_bond_in_PBE0-D3(BJ)": {"ligand": "H", "distances_Å": {"Al–H": 1.583}, "bond_order": 0.92, "relaxed_force_constant_N_per_m": 212, "ligand's_intrinsic_charge_e": -0.23, "ligand's_Bader_charge_e": -0.74, "electronic_energy_to_part_the_unrelaxed_fragments_kJ_per_mol": 353, "their_relaxation_afterwards_kJ_per_mol": {"the rest": -2, "the ligand": 0}}, "ceilings_on_the_rate": {"method": "A rough ceiling, as no path was searched: the equilibrium constant, times the rate at which the two products would rejoin if every collision of hard spheres 5 Å across did so, and at most kT/h. A barrier to rejoining, a change of spin or the need to line up makes the real rate lower, perhaps by powers of ten. It's the forward rate alone, in the high-pressure limit, so a small molecule at a reactor's pressure can be far slower, and a surface far faster. The rates aren't checked against measurements, and an error of 10 kJ/mol changes one 8-fold at 300 °C. The methods share their entropies, whose error can be tenfold too, and isn't in the spread.", "200 °C": {"log10_of_the_rate_per_s": {"ωB97M-V": -24.2, "PBE0-D3(BJ)": -20.8, "r²SCAN-D4": -21.1, "ωB97M(2)": -23.6, "CCSD(T)": -23.5}, "spread_across_methods_in_powers_of_ten": 3.4, "in_ωB97M-V": {"set_by": "the products' parting", "ΔH_kJ_per_mol": 369, "log10_of_the_prefactor_of_exp(−ΔH/RT)_per_s": 16.5}}, "300 °C": {"log10_of_the_rate_per_s": {"ωB97M-V": -17.1, "PBE0-D3(BJ)": -14.3, "r²SCAN-D4": -14.6, "ωB97M(2)": -16.6, "CCSD(T)": -16.5}, "spread_across_methods_in_powers_of_ten": 2.8, "in_ωB97M-V": {"set_by": "the products' parting", "ΔH_kJ_per_mol": 370, "log10_of_the_prefactor_of_exp(−ΔH/RT)_per_s": 16.6}}, "400 °C": {"log10_of_the_rate_per_s": {"ωB97M-V": -12.2, "PBE0-D3(BJ)": -9.8, "r²SCAN-D4": -10.0, "ωB97M(2)": -11.7, "CCSD(T)": -11.6}, "spread_across_methods_in_powers_of_ten": 2.4, "in_ωB97M-V": {"set_by": "the products' parting", "ΔH_kJ_per_mol": 370, "log10_of_the_prefactor_of_exp(−ΔH/RT)_per_s": 16.6}}}, "species": [{"species": "AlH2(NEtMe)", "name": "(ethylmethylamido)dihydridoaluminium", "formula": "C3H10AlN", "spin": "singlet", "starts_relaxed": {"by the learned potential": 32, "by DFT, until clearly higher": 2}, "in_PBE0-D3(BJ)": {"bonds_to_the_centre": [{"ligand": "H", "count": 2, "distances_Å": {"Al–H": 1.583}, "bond_order": 0.92, "relaxed_force_constant_N_per_m": 212, "ligand's_intrinsic_charge_e": -0.23}, {"ligand": "NEtMe", "count": 1, "distances_Å": {"Al–N": 1.771}, "bond_order": 0.99, "relaxed_force_constant_N_per_m": 388, "ligand's_intrinsic_charge_e": -0.35}], "angles_degrees": {"H–Al–H": [125], "H–Al–N": [117, 118]}, "centre's_charge_e": {"intrinsic": 0.81, "Bader": 2.27}, "dipole_moment_D": 1.05, "highest_filled_level_eV": -6.46, "orbital_gap_eV": 5.6, "zero_point_energy_kJ_per_mol": 326.3, "entropy_at_298_K_J_per_mol_K": 354, "strongest_harmonic_infrared_bands_[cm⁻¹,km/mol]": [[584, 174], [767, 247], [1223, 84], [1928, 345], [2991, 85]], "atoms_Å": "Al 0.000 0.000 0.000; H -0.167 0.924 -1.274; H 1.365 -0.283 0.749; C -2.145 -1.111 3.015; C -1.432 -1.663 1.791; N -1.454 -0.785 0.638; C -2.763 -0.628 0.046; H -1.699 -0.163 3.324; H -2.069 -1.812 3.849; H -3.206 -0.939 2.826; H -0.389 -1.867 2.050; H -1.879 -2.632 1.520; H -3.475 -0.137 0.719; H -2.699 -0.021 -0.859; H -3.191 -1.600 -0.233"}}, {"species": "AlH(NEtMe)", "name": "(ethylmethylamido)hydridoaluminium", "formula": "C3H9AlN", "spin": "doublet", "⟨S²⟩_in_ωB97M-V": 0.752, "starts_relaxed": {"by the learned potential": 32, "by DFT, until clearly higher": 3}, "in_PBE0-D3(BJ)": {"bonds_to_the_centre": [{"ligand": "H", "count": 1, "distances_Å": {"Al–H": 1.606}, "bond_order": 0.92, "relaxed_force_constant_N_per_m": 183, "ligand's_intrinsic_charge_e": -0.21}, {"ligand": "NEtMe", "count": 1, "distances_Å": {"Al–N": 1.787}, "bond_order": 1.01, "relaxed_force_constant_N_per_m": 357, "ligand's_intrinsic_charge_e": -0.32}], "angles_degrees": {"H–Al–N": [113]}, "centre's_charge_e": {"intrinsic": 0.54, "Bader": 1.5}, "centre's_intrinsic_spin_population": 0.88, "dipole_moment_D": 1.28, "highest_filled_level_eV": -5.35, "orbital_gap_eV": 3.41, "zero_point_energy_kJ_per_mol": 305.7, "entropy_at_298_K_J_per_mol_K": 348, "strongest_harmonic_infrared_bands_[cm⁻¹,km/mol]": [[636, 69], [1184, 68], [1790, 218], [2968, 61], [2984, 165]], "atoms_Å": "Al 0.000 0.000 0.000; H 1.505 -0.122 -0.549; C -2.596 -0.080 1.766; C -1.373 -0.597 2.488; N -0.172 -0.565 1.687; C 0.971 -1.069 2.418; H -2.810 -0.673 0.873; H -3.472 -0.127 2.416; H -2.465 0.960 1.455; H -1.217 -0.007 3.405; H -1.560 -1.627 2.828; H 1.869 -1.040 1.799; H 1.163 -0.473 3.321; H 0.816 -2.108 2.739"}}, {"species": "H", "name": "hydrogen atom", "formula": "H", "smiles": "[H]", "spin": "doublet", "⟨S²⟩_in_ωB97M-V": 0.75}], "run_times": ["search over shapes, conformers and spins, with the learned potential OrbMol-v2, 2 runs (14 to 15 atoms): 62 to 93 s each on 4 vCPUs (AMD EPYC).", "PBE0-D3(BJ) relaxations and vibrations, in the DFT code, 3 runs (1 to 15 atoms): 4 to 193 s each on 4 vCPUs (AMD EPYC, Intel Xeon).", "single points in four functionals, with PBE0's charges and bond orders, in the DFT code, 3 runs (1 to 15 atoms): 7 to 118 s each on 4 vCPUs (AMD EPYC, Intel Xeon).", "CCSD(T) in a triple-zeta basis, and MP2 in a quadruple-zeta one, in the DFT code, 2 runs (14 to 15 atoms): 42 to 167 s each on 16 vCPUs (AMD EPYC).", "CCSD(T) in a triple-zeta basis, and MP2 in a quadruple-zeta one, in the DFT code (1 atoms): 2 s on 4 vCPUs (AMD EPYC).", "PBE0-D3(BJ) single points of the two unrelaxed fragments, in the DFT code (14 atoms): 11 s on 4 vCPUs (AMD EPYC)."]}